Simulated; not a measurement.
{"formula": "TlAlF4", "space_group": "P4/mmm", "property": "electric field gradients and quadrupole couplings", "method": {"name": "r²SCAN", "program": "dft", "known_error": "In our tests on 74 crystals, 83 quadrupole couplings of various elements lay typically 10% from the measured ones, and within 25% four times in five, though small ones can be far off."}, "notes": ["The gradients are for atoms at rest. Vzz is the tensor's principal value of largest size. A coupling is the size of eQVzz/h, for the isotope's tabulated quadrupole moment Q (Stone, IAEA, INDC(NDS)-0833, 2021). A site's number counts its element's sites in the structure's order.", "Spin–orbit coupling is left out, which can move the gradients at and beside Tl. In our tests it moved some heavy elements' by next to nothing, and Bi's in Bi₂Se₃ by over half.", "We haven't compared a gradient at Tl with measurement, so the known error doesn't cover it.", "The remaining notes are on the crystal's structure and ground state.", "A real form can lie above another if it is made at high pressure or temperature. DFT can also misrank two forms, as r²SCAN puts rutile above anatase, and hcp Co above bcc.", "Without spin–orbit coupling, the gap in r²SCAN of a halide of Tl or Pb is typically about 10% too narrow.", "With spin–orbit coupling a gap in r²SCAN is usually too narrow, so it needn't be nearer the real one than the gap without."], "values": {"sites": {"Tl": {"Vzz_1e21_V_per_m2": 3.86, "asymmetry": 0.0}, "Al": {"Vzz_1e21_V_per_m2": -2.29, "asymmetry": 0.0, "Vzz_axis": "along c (towards a neighbouring F)", "isotope": "27Al", "quadrupole_coupling_size_MHz": 8.1, "highest_NQR_line_MHz": 2.43}, "F1": {"Vzz_1e21_V_per_m2": 11.7, "asymmetry": 0.05}, "F2": {"Vzz_1e21_V_per_m2": 5.44, "asymmetry": 0.0}}}, "structure": {"cell": {"a": 3.645, "c": 6.317}, "sites": [["Tl", "1a", 0, 0, 0], ["Al", "1d", 0.5, 0.5, 0.5], ["F", "2e", 0, 0.5, 0.5], ["F", "2h", 0.5, 0.5, 0.2195]], "relaxed_in": "r²SCAN", "starting_structure": "a calculated one from the Materials Project"}, "ground_state": {"method": "r²SCAN", "program": "dft", "energy_above_hull_meV_per_atom": 7, "magnetic_order": "none"}, "notes_on_the_results": {"notes": ["By Löwdin's projections, Al's p orbital along the axis of Vzz holds 0.38 electrons, and the two across it 0.36 each on average. These counts move charge from anions to cations, so they compare only between sites with like neighbours, and to about 0.03 electron. In our tests an imbalance of under 0.2 electron followed the gradient poorly.", "The remaining notes are on the crystal's structure and ground state.", "The crystal lies 7 meV per atom above another structure of this formula, one from the Materials Project in space group C2/c."]}, "run_times": {"this_property": ["r²SCAN single point with electric field gradients (6 atoms, 400 k-points): 6 s on 4 vCPUs (AMD EPYC).", "r²SCAN single point (6 atoms, 400 k-points): 5 s on 4 vCPUs (AMD EPYC).", "Together these used 44 vCPU-seconds."]}}